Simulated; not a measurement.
{"formula": "Hf4ZnGe", "space_group": "P4/mcc", "property": "optical response and colour of a metal", "method": {"name": "r²SCAN", "program": "dft", "known_error": "In our tests on 21 metals, its reflectance near 633 nm missed the measured one by 4 percentage points in the median, but by 19 to 28 in copper, TiN and AuAl₂, and in an earlier test by 38 in VN."}, "notes": ["The spectrum is that of independent particles, without local fields or spin–orbit coupling. The free electrons' damping isn't calculated, but taken as 0.1 eV. The transitions between bands are smeared by 0.1 eV, and their lifetimes, which would smooth peaks and dips, are left out.", "A reflectance is a flat surface's at normal incidence, and the colour is that of its mirror reflection in daylight. They and ε are means over polarisations. The film is free-standing and has that mean ε, and the sunlight is AM1.5G. The sphere is far smaller than the wavelength, and a value for a range is a mean over photon energy.", "The lowest plasmon is taken as the first energy at which ε₁ rises through zero with an ε₂ under 2, or under 5 if that zero is sharp. The strongest peak of energy loss can lie far higher. Over 8 eV ε₁ often grazes zero, so the plasmon can be many eV wide, and another zero could have counted. Its energy hasn't been tested against measurement."], "values": {"unscreened_plasma_energy_of_free_electrons_eV": 3.3, "least_unscreened_plasma_energy_over_polarisations_eV": 2.75, "polarisation_of_plasmon_and_onset": "along c", "lowest_plasmon_eV": 16.97, "interband_onset_eV": null, "reflectance_percent": {"450 nm": 46, "550 nm": 46, "633 nm": 49, "650 nm": 50}, "permittivity_at_633_nm": {"ε1": 1.8, "ε2": 15}, "interband_ε2": {"0.5 eV": 67, "0.75 eV": 35, "1 eV": 31, "1.25 eV": 27, "1.5 eV": 18, "2 eV": 14, "3 eV": 13, "5 eV": 7.9}, "colour_CIELAB": {"L*": 74, "a*": 1, "b*": 1, "C*": 1}, "sunlight_absorbed_by_an_opaque_piece_percent": 45, "daylight_through_a_10_nm_film_percent": 29, "width_of_hyperbolic_range_eV": 0.0, "absorption_of_a_small_sphere_in_water_um2_per_um3": {"400 to 700 nm": 16, "700 to 1350 nm": 6.2}, "mean_interband_ε2_from_800_to_2500_nm": 32}, "structure": {"cell": {"a": 6.647, "c": 5.237}, "sites": [["Hf", "8m", 0.154, 0.3469, 0], ["Zn", "2a", 0, 0, 0.25], ["Ge", "2c", 0.5, 0.5, 0.25]], "relaxed_in": "r²SCAN", "starting_structure": "a calculated one from the Alexandria database"}, "ground_state": {"method": "r²SCAN", "program": "dft", "energy_above_hull_meV_per_atom": 41, "magnetic_order": "none"}, "notes_on_the_results": {"notes": ["The free electrons' plasma energy is 3.30 eV (2.8 across c and 4.2 along c). The plasmon is given for light polarised along c, where the crystal conducts best. That polarisation's ε₁ first rises through zero at 2.53 eV, but with an ε₂ of 12 that is too damped to count as a plasmon. The lowest zero that is sharp, or has little loss, is the plasmon at 16.97 eV.", "Up to 8 eV, the mean ε₂ of the transitions between bands has a local peak of 9.2 at 7.0 eV. For light polarised along c, the ε₂ of the transitions between bands is already over 1 at 0.3 eV, the lowest energy that is looked at, so no onset is given. A clear window, in which it stays under 1 just above the plasmon, is looked for only where the plasmon lies under 5 eV.", "At 633 nm, by axis, ε is 5.7 + 15i across c and −6.2 + 13i along c. Depending on the polarisation, it reflects 45% across c and 58% along c, a contrast of 14 points by the unrounded values.", "The absorption of a small sphere of it in water has no strong, clear peak between 0.5 and 5 eV, but rises to 48 μm² per μm³ by 5 eV. The sphere's plasmon needs ε₁ near −3.5 and a small ε₂.", "From 5.88 eV to 7.03 eV, ε₁ is negative for one polarisation and positive for another, and that is the widest of several such stretches. But to count as hyperbolic it has to be larger in size than ε₂ in both, and no such range is 0.05 eV wide. Within that stretch it comes nearest at 6.04 eV, where ε is 3.5 + 8.3i across c and −1.4 + 8.8i along c."]}, "run_times": {"this_property": ["r²SCAN single point with independent-particle optics (12 atoms, 250 k-points, 239 bands, k·p interpolation between the k-points): 5.5 min on 4 vCPUs (Intel Xeon)."]}}